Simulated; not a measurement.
{"formula": "Mg3NiGa3Ge2", "space_group": "P-62m", "property": "electric field gradients and quadrupole couplings", "method": {"name": "r²SCAN", "program": "our DFT code", "known_error": "In our tests on 74 crystals, 83 quadrupole couplings of various elements lay typically 10% from the measured ones, and within 25% four times in five, though small ones can be far off."}, "notes": ["The gradients are for atoms at rest. Vzz is the tensor's principal value of largest size. A coupling is the size of eQVzz/h, for the isotope's tabulated quadrupole moment Q (Stone, IAEA, INDC(NDS)-0833, 2021).", "The gradient at Ni is less sure than the known error says. In our repeats of gradients over 0.3 × 10²¹ V/m² that passed our other checks, our DFT code's and VASP's sizes differed by over a quarter at 17 of 48 sites of Ni and 12 of 44 of Ir, against 4% of all others."], "caution": "Some of these results are doubtful; see the notes after them.", "structure": {"cell": {"a": 6.72, "c": 3.879}, "sites": [["Mg", "3f", 0.3915, 0, 0], ["Ni", "1a", 0, 0, 0], ["Ga", "3g", 0.7626, 0, 0.5], ["Ge", "2d", "1/3", "2/3", 0.5]], "relaxed_in": "r²SCAN", "starting_structure": "a calculated one from the Alexandria database"}, "values": {"sites": {"Mg": {"Vzz_1e21_V_per_m2": -0.54, "asymmetry": 0.27, "isotope": "25Mg", "quadrupole_coupling_size_MHz": 2.62, "highest_NQR_line_MHz": 0.775}, "Ni": {"Vzz_1e21_V_per_m2": 3.72, "asymmetry": 0.0, "isotope": "61Ni", "quadrupole_coupling_size_MHz": 14.6, "highest_NQR_line_MHz": 7.29}, "Ga": {"Vzz_1e21_V_per_m2": -5.24, "asymmetry": 0.42, "Vzz_axis": "along c", "isotope": "69Ga", "quadrupole_coupling_size_MHz": 21.6, "highest_NQR_line_MHz": 11.1}, "Ge": {"Vzz_1e21_V_per_m2": -4.61, "asymmetry": 0.0, "isotope": "73Ge", "quadrupole_coupling_size_MHz": 21.8, "highest_NQR_line_MHz": 3.64}}}, "ground_state": {"method": "r²SCAN", "program": "our DFT code", "energy_above_hull_meV_per_atom": 73, "magnetic_order": "none"}, "notes_on_the_results": {"notes": ["By Löwdin's projections, Ga's p orbital along the axis of Vzz holds 1.04 electrons, and the two across it 0.76 each on average. These counts move charge from anions to cations, so they compare only between sites with like neighbours, and to about 0.03 electron. In our tests such counts followed large changes of a gradient, but not always those of about 10%.", "At Mg, Ni and Ge, a coarser mesh of k-points may change the gradient by up to a quarter, or by 0.04 × 10²¹ V/m² where it is small."]}, "run_times": {"this_property": ["Our DFT code, r²SCAN single point with electric field gradients (9 atoms, 3,024 k-points): 23 s on 16 vCPUs (AMD EPYC).", "Our DFT code, r²SCAN single point with electric field gradients (9 atoms, 1,600 k-points): 26 s on 4 vCPUs (AMD EPYC).", "Our DFT code, r²SCAN single point (9 atoms, 832 k-points): 32 s on 4 vCPUs (AMD EPYC).", "Together these used 10 vCPU-minutes."]}}